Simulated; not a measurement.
{"formula": "Sc3Au2Zn7", "space_group": "R-3m", "property": "electric field gradients and quadrupole couplings", "method": {"name": "r²SCAN", "program": "dft", "known_error": "These runs use's own PAW data, which differ from the ground state's."}, "notes": ["The gradients are for atoms at rest. Vzz is the tensor's principal value of largest size. A coupling is the size of eQVzz/h, for the isotope's tabulated quadrupole moment Q (Stone, IAEA, INDC(NDS)-0833, 2021). A site's number counts its element's sites in the structure's order.", "Spin–orbit coupling is left out, which can move the gradients at and beside Au. In our tests it moved some heavy elements' by next to nothing, and Bi's in Bi₂Se₃ by over half."], "caution": "Some of these results are doubtful; see the notes after them.", "values": {"sites": {"Sc1": {"Vzz_1e21_V_per_m2": 3.35, "asymmetry": 0.0, "isotope": "45Sc", "quadrupole_coupling_size_MHz": 17.8, "highest_NQR_line_MHz": 3.82}, "Sc2": {"Vzz_1e21_V_per_m2": 0.33, "asymmetry": 0.0, "isotope": "45Sc", "quadrupole_coupling_size_MHz": 1.75, "highest_NQR_line_MHz": 0.375}, "Au": {"Vzz_1e21_V_per_m2": -5.41, "asymmetry": 0.0, "Vzz_axis": "along c", "isotope": "197Au", "quadrupole_coupling_size_MHz": 71.6, "highest_NQR_line_MHz": 35.8}, "Zn1": {"Vzz_1e21_V_per_m2": 2.08, "asymmetry": 0.0, "isotope": "67Zn", "quadrupole_coupling_size_MHz": 6.15, "highest_NQR_line_MHz": 1.84}, "Zn2": {"Vzz_1e21_V_per_m2": -2.03, "asymmetry": 0.05, "isotope": "67Zn", "quadrupole_coupling_size_MHz": 5.99, "highest_NQR_line_MHz": 1.8}}}, "structure": {"cell": {"a": 5.217, "c": 25.565}, "sites": [["Sc", "3a", 0, 0, 0], ["Sc", "6c", 0, 0, 0.1453], ["Au", "6c", 0, 0, 0.3354], ["Zn", "3b", 0, 0, 0.5], ["Zn", "18h", 0.1629, 0.8371, 0.2467]], "relaxed_in": "r²SCAN", "starting_structure": "a calculated one from the Alexandria database"}, "ground_state": {"method": "r²SCAN", "program": "dft", "energy_above_hull_meV_per_atom": 64, "magnetic_order": "none"}, "notes_on_the_results": {"notes": ["At Au, a coarser mesh of k-points changes the gradient by 14%.", "By Löwdin's projections in the DFT code, Au's d orbitals hold 9.72 electrons, and dxy + dx²−y² − (dxz + dyz)/2 − dz² is −0.01, with z along the axis of Vzz. These counts move charge from anions to cations, so they compare only between sites with like neighbours, and to about 0.03 electron. A positive imbalance makes Vzz more positive, but uneven p orbitals, which aren't counted, often outweigh it.", "The gradient at Au is less sure than the known error says. Those of linear gold(I) were 11 to 38% too small, and those of square-planar gold(III) up to 1.9 mm/s off, most of all where the measured one is near zero.", "At Sc1, Sc2, Zn1 and Zn2, a coarser mesh of k-points may change the gradient by up to a quarter, or by 0.04 × 10²¹ V/m² where it is small."]}, "run_times": {"this_property": ["r²SCAN single point with electric field gradients (12 atoms, 864 k-points): 73 s on 4 vCPUs (Intel Xeon).", "r²SCAN single point with electric field gradients on a coarser k-mesh as a check (12 atoms, 500 k-points): 34 s on 4 vCPUs (Intel Xeon).", "r²SCAN single point (12 atoms, 500 k-points): 26 s on 4 vCPUs (AMD EPYC).", "Together these used 8.9 vCPU-minutes."]}}